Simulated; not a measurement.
{"formula": "C5H6N4O", "space_group": "P2_1", "property": "orbital make-up of the electronic states", "method": {"name": "r²SCAN+rVV10, with Löwdin's projections of the states", "program": "our DFT code", "known_error": "In our tests on 61 crystals, our DFT code and VASP agreed within 0.05 eV on a centre and 1 point on a share nine times in ten, but another choice of orbitals often changes a share by 10 to 60% of itself, and typically moves a centre by 0.1 eV, or by 0.3 for an early metal's d and 0.7 for a metal's p."}, "notes": ["Our DFT code projects the states on free atoms' orbitals, made orthogonal by Löwdin's method, and our own script averages over energy, so counts and shares are approximate.", "A shell's centre is the mean energy of the middle 80% of its filled states, over all its element's atoms, and its marks are the means around their 10% and 90% points. Its count includes its share of the bonds, so a formally empty shell has one too.", "What a shell has below the lowest energy that is counted, as in the 2s bands of N, O and F, is left out, so its count can be short.", "Energies are from the valence-band top, and states are counted down to −12 eV. A shell may have gaps between its marks, so its centre is a mean and needn't be a level. Weight in a distant band can pull a mark far out, and the centre too.", "The shares of the highest filled and the lowest empty state are means over any states that are degenerate with them. Those within 0.3 eV can differ, since a flatter band nearby can outweigh that state.", "The rest of the states lies in shells that aren't named, such as most elements' outer s, or in no orbital, as between the atoms.", "The remaining notes are on the crystal's structure and ground state.", "In a crystal of molecules, the gap in r²SCAN+rVV10 was typically 35 to 45% narrower than by G₀W₀ in our tests."], "values": {"filled_shells": {"C 2p": {"electrons_per_atom": 2.3, "centre_eV": -5.72, "lower_mark_eV": -9.0, "upper_mark_eV": -1.8}, "H 1s": {"electrons_per_atom": 0.5, "centre_eV": -6.93, "lower_mark_eV": -9.4, "upper_mark_eV": -3.9}, "O 2p": {"electrons_per_atom": 4.5, "centre_eV": -4.58, "lower_mark_eV": -8.6, "upper_mark_eV": -0.6}, "N 2p": {"electrons_per_atom": 3.5, "centre_eV": -4.62, "lower_mark_eV": -9.0, "upper_mark_eV": -0.9}}, "shares_within_0.3_eV_of_the_valence_band_top_percent": {"N 2p": 57, "O 2p": 28, "C 2p": 12, "the rest": 2}, "shares_within_0.3_eV_of_the_conduction_band_bottom_percent": {"N 2p": 57, "C 2p": 37, "O 2p": 2, "the rest": 4}, "shares_of_the_highest_filled_state_percent": {"N 2p": 64, "O 2p": 25, "C 2p": 9, "the rest": 2}, "shares_of_the_lowest_empty_state_percent": {"N 2p": 60, "C 2p": 32, "O 2p": 3, "H 1s": 1, "the rest": 5}}, "structure": {"cell": {"a": 3.581, "b": 10.426, "c": 14.849, "beta": 93.48}, "sites": [["C", "2a", 0.007, 0, 0.3507], ["C", "2a", 0.1042, 0.8212, 0.4367], ["C", "2a", 0.1345, 0.2496, 0.9344], ["C", "2a", 0.1569, 0.1734, 0.011], ["C", "2a", 0.1631, 0.558, 0.7323], ["C", "2a", 0.1877, 0.0731, 0.4194], ["C", "2a", 0.2681, 0.8947, 0.5062], ["C", "2a", 0.391, 0.0901, 0.8534], ["C", "2a", 0.4138, 0.0134, 0.9311], ["C", "2a", 0.4789, 0.5455, 0.2336], ["H", "2a", 0.0191, 0.3461, 0.9357], ["H", "2a", 0.0578, 0.3182, 0.3035], ["H", "2a", 0.0564, 0.2063, 0.0745], ["H", "2a", 0.0775, 0.7179, 0.4434], ["H", "2a", 0.2288, 0.1753, 0.4105], ["H", "2a", 0.2717, 0.3831, 0.7902], ["H", "2a", 0.3183, 0.2028, 0.7001], ["H", "2a", 0.3669, 0.8531, 0.5702], ["H", "2a", 0.4368, 0.5156, 0.8533], ["H", "2a", 0.4792, 0.8051, 0.8046], ["H", "2a", 0.5049, 0.5846, 0.3678], ["H", "2a", 0.4705, 0.4174, 0.0707], ["O", "2a", 0.1929, 0.4006, 0.3165], ["O", "2a", 0.3664, 0.7193, 0.8176], ["N", "2a", 0.0285, 0.3731, 0.6407], ["N", "2a", 0.1914, 0.6827, 0.7349], ["N", "2a", 0.2516, 0.2087, 0.8557], ["N", "2a", 0.299, 0.0544, 0.0093], ["N", "2a", 0.2937, 0.4794, 0.7981], ["N", "2a", 0.3149, 0.0213, 0.497], ["N", "2a", 0.3152, 0.4338, 0.2321], ["N", "2a", 0.4769, 0.1229, 0.6946]], "relaxed_in": "r²SCAN+rVV10", "starting_structure": "a measured one from the Crystallography Open Database"}, "ground_state": {"method": "r²SCAN+rVV10", "program": "our DFT code", "energy_above_hull_meV_per_atom": 293, "magnetic_order": "none"}, "notes_on_the_results": {"notes": ["The remaining notes are on the crystal's structure and ground state.", "Its volume ends 8% smaller than in the measured structure from which it began. The calculation leaves out thermal and zero-point expansion.", "Another structure of this formula, a measured one (COD 2239991) in space group P2_1/c, made of separate C₅H₆ON₄ molecules whose atoms are bonded differently, lies 11 meV per atom below the crystal."]}, "run_times": {"this_property": ["Our DFT code, r²SCAN+rVV10 single point with density of states (64 atoms, 63 k-points, 384-point k-mesh for the density of states): 2.5 min on 16 vCPUs (AMD EPYC)."]}}